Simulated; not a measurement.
{"formula": "YRuRhB2", "space_group": "I-4m2", "property": "orbital make-up of the electronic states", "method": {"name": "r²SCAN, with Löwdin's projections of the states", "program": "our DFT code", "known_error": "In our tests on 61 crystals, our DFT code and VASP agreed within 0.05 eV on a centre and 1 point on a share nine times in ten, but another choice of orbitals often changes a share by 10 to 60% of itself, and typically moves a centre by 0.1 eV, or by 0.3 for an early metal's d and 0.7 for a metal's p."}, "notes": ["Our DFT code projects the states on free atoms' orbitals, made orthogonal by Löwdin's method, and our own script averages over energy, so counts and shares are approximate.", "A shell's centre is the mean energy of the middle 80% of its filled states, over all its element's atoms, and its marks are the means around their 10% and 90% points. Its count includes its share of the bonds, so a formally empty shell has one too.", "Energies are from the Fermi level, and states are counted down to −12 eV, or −17 for Y 4d and B 2p. A shell may have gaps between its marks, so its centre is a mean and needn't be a level. Weight in a distant band can pull a mark far out, and the centre too.", "Densities of states are of both spins, and are converged to about 5%, except beside narrow peaks and in dips. Those at the Fermi level are averaged over about 0.1 eV, so beside a steep edge they take in its tail.", "The rest of the states lies in shells that aren't named, such as most elements' outer s, or in no orbital, as between the atoms. Most metals' empty p shells aren't projected on, so their neighbours' counts and shares take in part of that weight.", "The d shell of Y is wide enough to take in part of the neighbours' states, so its weight in the filled states and at the Fermi level can be too high."], "values": {"filled_shells": {"Y 4d": {"electrons_per_atom": 1.8, "centre_eV": -2.93, "lower_mark_eV": -7.3, "upper_mark_eV": -0.5}, "Ru 4d": {"electrons_per_atom": 7.3, "centre_eV": -3.06, "lower_mark_eV": -6.2, "upper_mark_eV": -1.0}, "Rh 4d": {"electrons_per_atom": 8.1, "centre_eV": -3.6, "lower_mark_eV": -6.3, "upper_mark_eV": -1.3}, "B 2p": {"electrons_per_atom": 2.4, "centre_eV": -3.65, "lower_mark_eV": -5.8, "upper_mark_eV": -1.1}}, "states_at_the_fermi_level_per_eV_per_atom": 0.13, "mean_states_per_eV_per_atom_in_ranges_from_the_fermi_level": {"−1.5 to 0 eV": 0.53, "−0.3 to 0 eV": 0.17, "0 to 0.3 eV": 0.24, "0 to 1.5 eV": 0.31}, "shares_at_the_fermi_level_percent": {"Y 4d": 29, "B 2p": 27, "Ru 4d": 23, "Rh 4d": 14, "the rest": 7}, "states_at_the_fermi_level_per_eV_per_atom_of_its_element": {"Y 4d": 0.19, "Ru 4d": 0.15, "Rh 4d": 0.092, "B 2p": 0.089}}, "structure": {"cell": {"a": 3.886, "c": 9.383}, "sites": [["Y", "2a", 0, 0, 0], ["Ru", "2c", 0, 0.5, 0.25], ["Rh", "2d", 0, 0.5, 0.75], ["B", "4e", 0, 0, 0.3393]], "relaxed_in": "r²SCAN", "starting_structure": "a calculated one from the Alexandria database"}, "ground_state": {"method": "r²SCAN", "program": "our DFT code", "energy_above_hull_meV_per_atom": 39, "magnetic_order": "none"}, "notes_on_the_results": {"notes": ["Within 1.5 eV of the Fermi level the density of states, per eV and atom and averaged over about 0.1 eV, is highest (0.77) at −1.00 eV. Within 1.5 eV of the Fermi level it is lowest (0.12) at −0.05 eV."]}, "run_times": {"this_property": ["Our DFT code, r²SCAN single point with density of states (5 atoms, 10×10×10 k-mesh, 18×18×18 k-mesh for the density of states): 32 s on 4 vCPUs (AMD EPYC)."]}}